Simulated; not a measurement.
{"formula": "In2TiO5", "space_group": "Pnma", "property": "doping limits", "method": {"name": "r²SCAN supercells of the charged native defects, at one k-point, corrected for their size, and set against HSE06's band edges", "program": "VASP 6.6.1, with our DFT code for the band edges and the permittivity, and pydefect 0.10.1 for the correction", "known_error": "Where two crystals' limits differed by 0.75 eV or more, the one with the lower value had reached the higher measured carrier density in 26 of 26 p-type pairs, mostly against three oxides, and 36 of 47 n-type ones, and in wide gaps the limits can be too hopeful by 0.7 eV or more."}, "notes": ["The limits are from vacancies of In, Ti and O; interstitial In, Ti and O; the antisites O on Ti, O on In, Ti on O, Ti on In, In on O and In on Ti. Of the sites of O, only three were calculated. Net charges are in brackets, with any spin. With its electrons paired, each is taken at its usual charges, or, if it has none, at growing charges of both signs, up to one that is too great for it, and beyond 4 only as far as its ions' full charges lead. Unpaired electrons are tried where one of those states has a level for them. A listed state needn't be the defect's stable one anywhere in the gap, and at a high charge may include carriers that the host traps beside it. The supercell has 128 atoms, and its images lie 10.1 Å apart. There, at one mean-value k-point, away from Γ, VASP relaxed 117 defect structures with PBEsol, and then, with r²SCAN, each defect's best at each charge that it held. A relaxation stops, often at its first step in the second functional, once it is predicted to gain under 4 meV more in the first or 8 meV in the second, and that gain is counted. One that runs out of steps may have up to 50 meV left. The size correction (after Kumagai and Oba) uses a static permittivity of 18 to 28 by axis.", "A limit is the Fermi level at which the first of these native defects costs nothing, and says nothing of whether a dopant dissolves or is shallow.", "Aligned by the mean electrostatic potential, HSE06's valence-band top lies 0.70 eV below r²SCAN's, and its conduction-band bottom 0.25 eV above r²SCAN's, whose gap is 2.74 eV with the supercell's settings. HSE06 can make a gap this wide too narrow, and both limits too hopeful. In our tests the limits were up to 0.7 eV too hopeful in main-group oxides and nitrides, and the gaps fell shortest in salts, while those of titanates and a tantalate were about right. The chemical potentials are bounded by the crystal's competing phases, calculated in our DFT code with r²SCAN at 0 K, and by O₂ at 1000 K and 1 bar, with free energies from CODATA and the NIST-JANAF tables. Any lower form of its own formula is ignored.", "The remaining notes are on the crystal's structure and ground state.", "The gap in r²SCAN is typically 20 to 30% too narrow, by our tests."], "structure": {"cell": {"a": 7.277, "b": 3.5, "c": 14.955}, "sites": [["In", "4c", 0.0999, 0.25, 0.0835], ["In", "4c", 0.1725, 0.25, 0.7395], ["Ti", "4c", 0.1088, 0.25, 0.4222], ["O", "4c", 0.2411, 0.25, 0.3195], ["O", "4c", 0.3464, 0.25, 0.4957], ["O", "4c", 0.3714, 0.25, 0.1487], ["O", "4c", 0.4264, 0.25, 0.9545], ["O", "4c", 0.4391, 0.25, 0.6756]], "relaxed_in": "r²SCAN", "starting_structure": "a calculated one from the Materials Project"}, "values": {"host_band_gap_eV": 3.69, "p_type_limit_above_valence_band_eV": 1.61, "n_type_limit_below_conduction_band_eV": -0.68, "growth_for_these_limits": "the best for each doping"}, "ground_state": {"method": "r²SCAN", "program": "our DFT code", "energy_above_hull_meV_per_atom": 0, "magnetic_order": "none"}, "notes_on_the_results": {"notes": ["p-type limit: 1.61 eV, counted from the valence-band top into the gap. With the Fermi level there, Ti on In (+) costs nothing. This is in the growth that favours p-type doping most, with chemical potentials, counted from the elements at 0 K, of −2.98 eV for In, −7.78 eV for Ti and −1.10 eV for O, in equilibrium with O₂ gas at 1000 K and 1 bar, solid In₂O₃ from the Materials Project and solid TiO₂ from the Materials Project.", "In that growth, with the Fermi level at the valence-band top, the formation energies, in the order in which the donors would pin it, are −1.61 eV for Ti on In (+), −3.16 eV for the O vacancy (2+), −8.87 eV for Ti on O (6+), −5.44 eV for interstitial Ti (4+), −6.31 eV for In on O (5+), −5.86 eV for Ti on O (5+, spin 1/2), −2.80 eV for interstitial In (3+), −3.06 eV for Ti on O (4+), −2.86 eV for In on O (4+, spin 1/2), −0.79 eV for In on O (3+), 1.55 eV for Ti on O (3+, spin 1/2), 1.06 eV for interstitial In (2+, spin 1/2), 0.66 eV for the O vacancy (+, spin 1/2), 3.65 eV for O on Ti (4+, spin 1), 2.68 eV for In on O (2+, spin 1/2), 4.41 eV for O on Ti (3+, spin 1/2), 5.90 eV for O on In (3+), 4.56 eV for O on In (2+, spin 1/2), 4.61 eV for Ti on O (2+), 5.84 eV for O on Ti (2+, spin 1), 4.19 eV for interstitial In (+), 5.61 eV for O on In (+), 6.07 eV for In on O (+) and 7.03 eV for O on Ti (+, spin 1/2). Where a defect costs more at a greater charge, by these energies it never takes that charge with the Fermi level in the gap. Ti on In (+) has 6 O at 1.95 to 2.11 Å, where In had 6 O at 2.12 to 2.24 Å.", "n-type limit: −0.68 eV, counted from the conduction-band bottom into the gap, and so inside the band. Only with the Fermi level there would the In vacancy (3−) cost nothing. In a gap this wide, the error in that edge leaves it open whether n-type doping is hindered. This is in the growth that favours n-type doping most, with chemical potentials, counted from the elements at 0 K, of 0.00 eV for In, −3.81 eV for Ti and −3.08 eV for O, in equilibrium with elemental In, solid In₂O₃ from the Materials Project and solid TiO₂ from the Materials Project.", "In that growth, with the Fermi level at the conduction-band bottom, the formation energies, in the order in which the acceptors would pin it, are 2.03 eV for the In vacancy (3−), 1.84 eV for interstitial O (2−), 5.08 eV for O on In (5−), 1.19 eV for In on Ti (−), 4.95 eV for the Ti vacancy (4−), 6.17 eV for O on In (4−, spin 1/2), 4.09 eV for the In vacancy (2−, spin 1/2), 6.45 eV for the Ti vacancy (3−, spin 1/2), 6.48 eV for O on In (3−), 9.25 eV for O on Ti (4−), 9.79 eV for O on Ti (3−, spin 1/2), 3.69 eV for interstitial O (−, spin 1/2), 7.74 eV for O on In (2−, spin 1/2), 11.18 eV for O on Ti (2−), 9.48 eV for O on In (−) and 12.56 eV for O on Ti (−, spin 1/2). Around the In vacancy (3−), its 6 nearest O (at first 2.19 to 2.25 Å away) move about 0.25 Å outwards.", "O on Ti (6−), O on Ti (5−), Ti on O (2−), Ti on O (−), In on O (−), In on Ti (3−) and In on Ti (2−) are left out, since each doesn't hold that charge here, and gives electrons to the conduction band or to distant atoms. Whether a defect holds a charge was tested only in PBEsol or r²SCAN, so a state that is left out might be held with the Fermi level between r²SCAN's band edge and HSE06's. The n-type limit lies beyond r²SCAN's own band edge, so such a state could pin the Fermi level sooner. A hole or an electron in a wide orbital that is made of a band's own states is taken to move with that band's edge from r²SCAN to HSE06. The formation energies above include that change, which is 0.25 eV for the O vacancy (+, spin 1/2), 1.40 eV for O on In (3+) and 0.25 eV for In on O (4+, spin 1/2)."]}, "run_times": {"this_property": ["Our DFT code, r²SCAN single point (32 atoms, 30 k-points): 18 s on 4 vCPUs (AMD EPYC).", "Our DFT code, HSE06 single point with band energies (32 atoms, 30 k-points, bands at 3 k-points): 3.9 min on 16 vCPUs (AMD EPYC).", "Our DFT code, r²SCAN single point with band energies (32 atoms, 64 k-points, bands at 4 k-points): 13 s on 16 vCPUs (AMD EPYC).", "Our DFT code, r²SCAN DFPT Γ-point phonons, permittivity and Born charges with their ground state (32 atoms, 42 k-points, further k-points of its own for the field's response): 1.8 min on 16 vCPUs (AMD EPYC).", "pydefect, finite-size charge corrections, 159 runs: 2 to 4 s each on 4 vCPUs, summing to 6.0 min.", "Its runs, timed or not, include those on the perfect crystal, and any on an element, but not those behind its hull of competing phases."]}}